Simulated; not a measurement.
{"film": "amorphous In–Ga–Zn oxide (In:Ga:Zn = 2:3:1)", "defect": "one added H", "method": "Plane-wave PAW DFT in VASP 6.6.1, with the potentials In_d, Ga_d_GW, Zn, O and H, at 450 eV, in a periodic amorphous cell of about 72 metal atoms, made self-consistent at the one k-point (¼, ¼, ¼). Each run begins with a rough one in PBEsol, which in a charged cell gives a BRMIX warning, as it starts from neutral atoms. Every run is a single point at a structure that r²SCAN relaxed in our DFT code, in a cell that a learned potential had quenched. A defect's structure is a minimum from a search about one site. It needn't be the lowest there, nor its charge the stable one. The cell has one defect for about 100 O, and a uniform background cancels any charge. Its O are matched to the perfect film's by the least movement, which also names any vacant site, and a distance from the defect is from the nearest of that site and its H. The O K edge is the absorption of X-rays by one O's 1s electron, in the dipole approximation, as the mean of three polarisations. The cell is made self-consistent, without spin, with a whole 1s electron or half of one taken from that O and from the cell, in the meta-GGA r²SCAN or LAK. With that density held, the empty levels are found at four special k-points. A line's energy is its level, plus the cost in total energy of the whole hole in the same functional, plus one constant for each method, which puts crystalline ZnO's highest peak at 537.6 eV, the median of seven published spectra, which span 1.1 eV. Lines are Gaussians, 1 eV wide at half height, and there are no vibrations or excitations of a second electron. Everything is for 528 to 548 eV. The edge is where the cross-section first reaches 0.25 Mb, the mean energy is weighted by it, and a peak is a maximum that stands out by 3% of the highest. An initial-state shift is the depth of r²SCAN's 1s level with no hole, less the mean in the perfect cell. For that, the levels of the half of the atoms that lie furthest from the defect are aligned with the perfect cell's. The O is the hydroxyl's, or at a vacancy the one within 4 Å whose level the vacancy changes most, up or down. It's compared with the O at the same site of the perfect film. A film's spectrum would be the mean over all its O. The initial-state shifts aren't corrected for the charged defect's periodic images or background. In, Ga and Zn count as bonded to O within 2.65, 2.35 and 2.5 Å, and to H within 2.45, 2.2 and 2.25, and H to O within 1.3.", "film's_making": "The film is modelled by 8 cubic, periodic and stoichiometric cells of 174 atoms, with no surface and no hydrogen of their own. A learned potential cooled each from a melt, at 10 K/ps from 1,900 to 700 K, at no pressure. r²SCAN relaxed the cells to zero pressure, though a cube keeps a shear stress of about 1 GPa, and aged them: it put a vacancy (neutral, and +2) or a proton at each O, or a hydride beside each metal atom, relaxed, undid that and relaxed again, and kept any form that was over 0.04 eV lower with no O–O or metal–metal bond. A wider search can still find lower ones. A sputtered or ALD film isn't made so, and its structure may differ.", "known_errors": "At three sites in r²SCAN with a whole hole, a 3×3×3 mesh in place of the four k-points changed the cross-section by 1% on average, and moved the edge and peaks by at most 0.1 eV, though a faint peak can come or go. No larger cell was tried, and no second code has repeated a spectrum.", "lab_check": "Six measured peaks of crystalline β-Ga₂O₃, In₂O₃ and Mg(OH)₂ were compared with our nearest ones. On the scale that we had fixed beforehand, from the highest peaks of ZnO and MgO, r²SCAN's with a whole hole were 1.0 eV off on average, or 30% of the peaks' spacing, which misses our bar of 15%. That matched different peaks of MgO, so after seeing the spectra we set the scale here on ZnO alone. On it the miss is 0.5 eV (15%) with a whole hole in either functional, which is no fresh test. Half a hole does as well on the oxides, but gives no separate first peak in the hydroxide. The heights weren't checked, and we found no measured spectrum of a film like these or of a defect.", "series": "O K edges: added H atoms in amorphous In–Ga–Zn oxide (In:Ga:Zn = 2:3:1)", "cell": {"name": "cell 3, site 101", "atoms_with_no_defect": "In24 Ga36 Zn12 O102", "side_Å": 12.95, "film's_density_g/cm³": 5.81}, "charge": "+1", "hydrogen_is": "a hydroxyl", "atoms_within_4_Å_of_the_defect_or_described_below,_by_their_numbers_in_this_cell,_xyz_in_Å": "H 174: 0.00 0.00 0.00; O 143: -0.50 0.81 -0.20; O 101: -0.46 -1.88 0.54; O 81: 1.51 -0.68 -1.29; Zn 68: -2.33 0.19 0.16; Ga 52: 1.07 -2.33 -0.47; In 13: 0.05 2.31 1.23; O 162: 2.07 1.60 0.69; In 15: 0.45 0.82 -2.57; Ga 48: 2.77 0.53 -0.62; Ga 32: -0.48 -1.88 2.39; O 78: -1.38 -2.14 -2.15; O 90: 0.59 -0.68 3.24; O 134: -2.74 1.68 1.33; Zn 66: -2.06 -2.96 -0.47; O 141: -3.34 -0.04 -1.47; O 88: 0.16 2.83 -2.32; O 108: -3.32 -1.61 0.66; O 106: 2.67 1.80 -2.05; Ga 40: -2.43 -0.78 -2.89; O 72: -1.19 0.29 -3.69; O 164: 2.27 -3.10 0.74; O 76: 0.37 2.21 3.29", "O": "atom 143", "is": "a hydroxyl's O", "neighbours_(and_how_many_O_each_metal_has)": "Zn at 1.97 Å (4 O), In at 2.14 Å (5 O), In at 2.55 Å (6 O); H at 0.974 Å", "from_the_defect_Å": 0.97, "in_the_perfect_film": "Zn at 1.89 Å (4 O), In at 2.04 Å (4 O), In at 2.20 Å (6 O)", "moved_from_there_Å": 0.23, "initial-state_shift_in_r²SCAN_eV": 1.06, "of_which_the_change_from_the_perfect_film_eV": 1.62, "absorption_in_the_perfect_film": {"cross-section_in_Mb_at_every_0.5_eV_from_528_eV": {"r²SCAN, whole hole": "0.00 0.00 0.00 0.03 0.14 0.26 0.35 0.55 0.75 0.81 0.71 0.62 0.54 0.50 0.52 0.51 0.52 0.56 0.58 0.59 0.59 0.53 0.49 0.53 0.58 0.59 0.60 0.62 0.64 0.62 0.57 0.50 0.43 0.42 0.42 0.37 0.31 0.29 0.31 0.32 0.34", "r²SCAN, half a hole": "0.00 0.00 0.01 0.05 0.15 0.27 0.42 0.59 0.82 0.90 0.81 0.71 0.61 0.60 0.60 0.61 0.66 0.69 0.67 0.64 0.61 0.57 0.57 0.64 0.70 0.69 0.68 0.70 0.75 0.74 0.69 0.61 0.57 0.55 0.50 0.40 0.36 0.36 0.37 0.39 0.38", "LAK, whole hole": "0.00 0.00 0.00 0.05 0.18 0.26 0.35 0.58 0.75 0.79 0.70 0.60 0.52 0.50 0.51 0.50 0.51 0.54 0.56 0.57 0.57 0.49 0.46 0.52 0.56 0.57 0.57 0.59 0.61 0.62 0.57 0.48 0.42 0.42 0.41 0.35 0.30 0.29 0.30 0.32 0.33"}, "peaks_in_eV_(and_Mb)": {"r²SCAN, whole hole": "532.4 (0.81), 537.7 (0.59), 542.1 (0.64)", "r²SCAN, half a hole": "532.4 (0.91), 536.6 (0.69), 542.2 (0.76)", "LAK, whole hole": "532.4 (0.80), 537.7 (0.58), 542.3 (0.62)"}, "edge_eV": {"r²SCAN, whole hole": 530.45, "r²SCAN, half a hole": 530.44, "LAK, whole hole": 530.43}, "mean_energy_eV": {"r²SCAN, whole hole": 538.47, "r²SCAN, half a hole": 538.58, "LAK, whole hole": 538.4}}, "absorption_with_the_defect": {"cross-section_in_Mb_at_every_0.5_eV_from_528_eV": {"r²SCAN, whole hole": "0.00 0.00 0.00 0.00 0.00 0.00 0.00 0.01 0.05 0.15 0.25 0.44 0.62 0.65 0.65 0.70 0.78 0.94 1.16 1.05 0.97 1.14 1.10 0.89 0.71 0.53 0.47 0.49 0.50 0.48 0.49 0.51 0.50 0.48 0.44 0.41 0.42 0.47 0.49 0.44 0.36", "r²SCAN, half a hole": "0.00 0.00 0.00 0.00 0.00 0.00 0.00 0.02 0.07 0.16 0.30 0.50 0.66 0.66 0.55 0.53 0.50 0.57 0.74 0.82 0.88 1.09 1.26 1.27 1.10 0.86 0.75 0.75 0.72 0.67 0.65 0.62 0.62 0.58 0.54 0.53 0.54 0.57 0.56 0.48 0.42", "LAK, whole hole": "0.00 0.00 0.00 0.00 0.00 0.00 0.00 0.01 0.06 0.15 0.22 0.42 0.62 0.66 0.69 0.75 0.83 0.95 1.09 0.97 0.98 1.15 1.05 0.83 0.68 0.52 0.45 0.46 0.48 0.46 0.47 0.50 0.50 0.48 0.45 0.42 0.42 0.45 0.48 0.44 0.36"}, "peaks_in_eV_(and_Mb)": {"r²SCAN, whole hole": "537.0 (1.16), 538.7 (1.17), 543.5 (0.51), 546.9 (0.49)", "r²SCAN, half a hole": "534.2 (0.69), 539.3 (1.29), 546.7 (0.58)", "LAK, whole hole": "537.0 (1.09), 538.6 (1.15), 543.7 (0.50), 547.0 (0.48)"}, "edge_eV": {"r²SCAN, whole hole": 533.01, "r²SCAN, half a hole": 532.84, "LAK, whole hole": 533.1}, "mean_energy_eV": {"r²SCAN, whole hole": 539.59, "r²SCAN, half a hole": 540.13, "LAK, whole hole": 539.56}}, "change_from_the_perfect_film_eV": {"edge": {"r²SCAN, whole hole": 2.57, "r²SCAN, half a hole": 2.4, "LAK, whole hole": 2.67}, "mean energy": {"r²SCAN, whole hole": 1.12, "r²SCAN, half a hole": 1.55, "LAK, whole hole": 1.16}}, "run_times": ["r²SCAN ground state, with core levels and field gradients, in VASP, 2 runs (174 to 175 atoms): 538 to 784 s each on 16 vCPUs (AMD EPYC, Intel Xeon).", "r²SCAN single point with a core hole, and its absorption at that density, in VASP, 2 runs (174 to 175 atoms): 2,458 to 3,401 s each on 16 vCPUs (AMD EPYC).", "r²SCAN single point with half a core hole, and its absorption at that density, in VASP, 2 runs (174 to 175 atoms): 2,654 to 2,940 s each on 16 vCPUs (AMD EPYC, Intel Xeon).", "LAK single point with a core hole, and its absorption at that density, in VASP, 2 runs (174 to 175 atoms): 2,775 to 2,877 s each on 16 vCPUs (AMD EPYC).", "LAK ground state, with core levels and field gradients, in VASP, 2 runs (174 to 175 atoms): 747 to 811 s each on 16 vCPUs (AMD EPYC, Intel Xeon)."]}